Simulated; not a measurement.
{"formula": "C13H15N5O2S", "space_group": "P-1", "property": "band gap", "method": {"name": "HSE06, without phonons or spin–orbit coupling, but for the values that name the coupling", "program": "dft", "known_error": ""}, "notes": ["Coordinates of k are in the reciprocal axes of the conventional cell."], "structure": {"cell": {"a": 6.741, "b": 8.66, "c": 12.152, "alpha": 90.67, "beta": 100.37, "gamma": 101.92}, "sites": [["C", "2i", 0.0059, 0.2364, 0.1467], ["C", "2i", 0.1523, 0.1808, 0.5738], ["C", "2i", 0.1615, 0.5787, 0.3657], ["C", "2i", 0.2171, 0.636, 0.8295], ["C", "2i", 0.2675, 0.0965, 0.1039], ["C", "2i", 0.3226, 0.5228, 0.315], ["C", "2i", 0.3287, 0.0971, 0.5861], ["C", "2i", 0.3648, 0.5739, 0.2115], ["C", "2i", 0.3733, 0.5803, 0.7806], ["C", "2i", 0.4142, 0.6322, 0.6769], ["C", "2i", 0.4385, 0.98, 0.2691], ["C", "2i", 0.435, 0.418, 0.3694], ["C", "2i", 0.4867, 0.4772, 0.8363], ["H", "2i", 0.0268, 0.1161, 0.6116], ["H", "2i", 0.0734, 0.3634, 0.0033], ["H", "2i", 0.0589, 0.6286, 0.3029], ["H", "2i", 0.0682, 0.4824, 0.4032], ["H", "2i", 0.0931, 0.19, 0.4847], ["H", "2i", 0.1611, 0.0988, 0.248], ["H", "2i", 0.2032, 0.2997, 0.6132], ["H", "2i", 0.2311, 0.6708, 0.4319], ["H", "2i", 0.2767, 0.6525, 0.166], ["H", "2i", 0.2851, 0.9797, 0.5442], ["H", "2i", 0.3276, 0.7134, 0.634], ["H", "2i", 0.4026, 0.3752, 0.4492], ["H", "2i", 0.4602, 0.1631, 0.5538], ["H", "2i", 0.4592, 0.4372, 0.9173], ["H", "2i", 0.5038, 0.9797, 0.1103], ["O", "2i", 0.3299, 0.0037, 0.3354], ["O", "2i", 0.3934, 0.0782, 0.705], ["N", "2i", 0.0165, 0.6672, 0.9381], ["N", "2i", 0.1196, 0.7491, 0.7835], ["N", "2i", 0.1442, 0.1399, 0.1687], ["N", "2i", 0.1571, 0.5809, 0.9226], ["N", "2i", 0.4033, 0.0097, 0.1567], ["S", "2i", 0.2674, 0.1404, 0.9707]], "relaxed_in": "r²SCAN+rVV10", "starting_structure": "a measured one from the Crystallography Open Database"}, "values": {"band_gap_eV": 3.88, "gap_type": "direct", "valence_top_at": "zone-boundary point k = (0.5, 0, −0.5)", "conduction_bottom_at": "zone-boundary point k = (0.5, 0, −0.5)", "least_direct_gap_eV": 3.88, "band_gap_with_spin_orbit_eV": 3.88}, "ground_state": {"method": "r²SCAN+rVV10", "program": "dft", "energy_above_hull_meV_per_atom": 183, "band_gap_eV": 3.14, "magnetic_order": "none"}, "notes_on_the_results": {"notes": ["The valence bands are as high at a point near k = (−0.37, 0.18, 0.59), to within 0.01 eV.", "Spin–orbit coupling doesn't change the gap in r²SCAN on this structure, and so is taken not to change HSE06's."]}, "run_times": {"this_property": ["HSE06 single point with band energies (72 atoms, 12 k-points, bands at 7 k-points): 48 s on 32 vCPUs (Intel Xeon).", "r²SCAN single point, 2 runs (72 atoms): 11 s (18 k-points) and 15 s (72 k-points) on 16 vCPUs.", "r²SCAN single point with band energies, 3 runs (72 atoms, 18 k-points): from 18 s (bands at 15 k-points) to 23 s (bands at 96 k-points) on 16 vCPUs, summing to 62 s.", "r²SCAN+SOC single point with band energies (72 atoms, 18 k-points, with a search for the band edges over many further k-points): 22 s on 16 vCPUs (AMD EPYC).", "Together these used 55 vCPU-minutes.", "Of these, the runs added for a study of the band edges with spin–orbit coupling (methods run: r²SCAN, r²SCAN+SOC) used 29 vCPU-minutes.", "A calculation may also rest on runs that weren't added for it."]}}